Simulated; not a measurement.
{"formula": "PbAcCuS3", "space_group": "P2_1/m", "property": "refractive index and optical absorption", "method": {"name": "r²SCAN+rVV10 by independent particles, moved to HSE06's gap, without excitons, local fields, phonons or spin–orbit coupling", "program": "dft", "known_error": "In our tests on 54 crystals with direct gaps over 1.2 eV, it missed the refractive index measured below the gap by 3% on average, while Abbe numbers were about a quarter too high, and absorption near the edge was often only half the measured."}, "notes": ["If p, d or f levels of Pb form a band edge, spin–orbit coupling mixes them, which can brighten a weak or forbidden transition, though not one that parity forbids, and can shrink the spread between polarisations.", "The onsets share the error of HSE06's gap. In our tests on 80 compounds of Cu or Ag, HSE06 missed the measured gap by 0.35 eV on average, and was usually too narrow.", "The remaining notes are on the crystal's structure and ground state.", "r²SCAN+rVV10 puts Cu's and Ag's filled d levels too high, so such a compound's gap is typically 0.6 to 1.1 eV too narrow, and can close."], "caution": "Some of these results are doubtful; see the notes after them.", "structure": {"cell": {"a": 8.654, "b": 4.016, "c": 8.734, "beta": 99.37}, "sites": [["Pb", "2e", 0.1717, 0.25, 0.1481], ["Cu", "2e", 0.5869, 0.25, 0.585], ["Ac", "2e", 0.2252, 0.25, 0.6607], ["S", "2e", 0.5063, 0.25, 0.3109], ["S", "2e", 0.8387, 0.25, 0.0998], ["S", "2e", 0.8617, 0.25, 0.6026]], "relaxed_in": "r²SCAN+rVV10", "starting_structure": "a calculated one from the Alexandria database"}, "values": {"refractive_index_at_long_wavelengths": 2.65, "electronic_permittivity": 7.0, "refractive_index_at_589_nm": 2.84, "refractive_index_at_589_nm_by_polarisation": {"nearly perpendicular to the ab plane": 2.8, "along b": 2.85, "at 4° from a": 2.87}, "birefringence_at_long_wavelengths": 0.039, "birefringence_at_589_nm": 0.07, "abbe_number": null, "onset_of_direct_absorption_at_1_per_μm_eV": 2.67, "onset_above_band_gap_eV": 0.35, "onset_of_direct_absorption_at_10_per_μm_eV": 3.58, "direct_absorption_at_589_nm_per_μm": 0, "efficiency_of_an_ideal_solar_cell_0.5_μm_thick_by_direct_absorption_percent": 10.2}, "ground_state": {"method": "r²SCAN+rVV10", "program": "dft", "energy_above_hull_meV_per_atom": 52, "magnetic_order": "none"}, "notes_on_the_results": {"notes": ["Every transition is moved up by 0.73 eV, which makes the least direct gap 2.32 eV, as in HSE06. That is also its band gap.", "The transition across r²SCAN+rVV10's least direct gap, at Γ, is forbidden or nearly so: its Kane energy 2|p|²/m is under 0.01 eV. The first transition at that point whose mean Kane energy is 1 eV or more lies 1.32 eV higher.", "Direct absorption that is under 1 per μm, but can still matter in a thick piece, begins at the least direct gap of 2.32 eV.", "Some polarisation reaches 1 per μm at 2.47 eV, and at 2.70 eV all of them do, a spread of 0.24 eV. The first polarisation lies at 35° from c and the last at 29° from c, 65° apart. In between, the strongest absorption falls back to 1.3 per μm, at 2.70 eV.", "Up to 9 eV, the mean ε₂, smoothed by 0.1 eV, has a peak of 13 at 5.6 eV.", "The mean index rises by 0.1897 from 656 to 486 nm, for an Abbe number of 9.7, which doesn't count, since the crystal absorbs at or near those wavelengths.", "Sunlight (AM1.5G) offers 8.6 mA/cm² above the band gap of 2.32 eV, of which a film 500 nm thick on a mirror, with no reflection at its front, absorbs 5.5. With only the radiative loss of a perfect absorber with that gap, a film's efficiency would be 10.2%.", "Spin–orbit coupling, which is left out, narrows the least direct gap by 0.07 eV, and may move the onsets by as much.", "The remaining notes are on the crystal's structure and ground state.", "Another structure of this formula, one built by analogy with a form of PbYCuS₃, in space group Pnma, lies 41 meV per atom below the crystal."]}, "run_times": {"this_property": ["HSE06 single point with band energies (12 atoms, 36 k-points, bands at 4 k-points): 42 s on 32 vCPUs (Intel Xeon).", "r²SCAN+rVV10 single point with independent-particle optics, 2 runs (12 atoms, 72 k-points): 1.8 min (1 k-point for the optics, 46 empty bands) and 15 min (79 empty bands, k·p interpolation between the k-points) on 4 vCPUs (Intel Xeon).", "Together these used 90 vCPU-minutes."]}}